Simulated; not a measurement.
{"formula": "AgCuAl2O4", "space_group": "P-6m2", "property": "quasiparticle band gap", "method": {"name": "G₀W₀ from r²SCAN with the DFT code's correction for the incomplete basis, without phonons or spin–orbit coupling, but for the values that name the coupling", "program": "The DFT code, with the basis correction from", "known_error": "In our tests on 40 compounds of Cu, G₀W₀ from r²SCAN with the basis correction and the self-energy's diagonal alone missed 26 measured band gaps by 0.3 eV on average (by 14% in the median) and by 0.8 at worst, and was too wide in 6 and too narrow in 20. It lay from 0.19 eV below to 0.78 eV above the 14 measured optical gaps, which excitons can lower, and differed from them by 7% in the median. Spin–orbit coupling was included in those tests."}, "notes": ["For the gap with spin–orbit coupling, each band edge is moved as the coupling moves it in r²SCAN.", "Excitons absorb light below this gap: by some tens of meV in a covalent semiconductor, by up to several tenths of an eV in an oxide, and by 1 to 4 eV where molecular ions or separate groups, such as NO₂⁻ or VO₄³⁻, hold them.", "Coordinates of k are in the reciprocal axes of the conventional cell.", "The remaining notes are on the crystal's structure and ground state.", "r²SCAN binds monovalent Cu in oxides too weakly against divalent Cu and the metal, by about 0.1 eV for each Cu atom in our test against measurement. So it makes Cu₂O unstable against CuO and Cu, though the real one is stable."], "values": {"band_gap_eV": 2.31, "gap_type": "indirect", "valence_top_at": "H", "conduction_bottom_at": "Γ", "least_direct_gap_eV": 3.42, "least_direct_gap_at": null, "numerical_error_eV": 0.25, "quasiparticle_weight_at_valence_top": 0.69, "quasiparticle_weight_at_conduction_bottom": 0.77, "gap_between_the_same_states_in_r²SCAN_eV": 1.26, "gap_between_the_same_states_with_bare_exchange_eV": 10.5, "band_gap_with_spin_orbit_eV": 2.31, "least_direct_gap_with_spin_orbit_eV": 3.37}, "structure": {"cell": {"a": 2.864, "c": 11.775}, "sites": [["Ag", "1a", 0, 0, 0], ["Cu", "1d", "1/3", "2/3", 0.5], ["Al", "2i", "2/3", "1/3", 0.2606], ["O", "2g", 0, 0, 0.1794], ["O", "2h", "1/3", "2/3", 0.3421]], "relaxed_in": "r²SCAN", "starting_structure": "a calculated one from the Open Quantum Materials Database"}, "ground_state": {"method": "r²SCAN", "program": "dft", "energy_above_hull_meV_per_atom": 27, "band_gap_eV": 1.26, "magnetic_order": "none"}, "notes_on_the_results": {"notes": ["On 243 k-points, with the screening and the empty bands cut off at 100 eV, G₀W₀'s gap is an unconverged 2.15 eV between the final edge states. Extrapolating the mesh, from 128 and 243 points, changes that by 0.00 eV. The DFT code's own correction for the incomplete basis, taken from two further runs on that finer mesh, one without it and one with it and with the program's own choice of bands and screening cutoff, changes it by +0.16 eV. An edge lies between the mesh's points, where the correction is interpolated. The numerical error is about ±0.25 eV, mostly from the basis. The basis's share of that error isn't measured for this crystal, but is taken as 40% of the correction, and at least 0.25 eV.", "The compact d levels of Ag and Cu converge very slowly with the basis in GW, so where they form a band edge, the gap rests on the DFT code's correction for that basis, and may be off by a few tenths of an eV.", "Spin–orbit coupling changes r²SCAN's gap by under 0.02 eV.", "As is usual, this G₀W₀ takes only the self-energy's diagonal, and linearises the quasiparticle equation. The weights Z are from the runs without the basis correction.", "The DFT code gives the quasiparticle levels and their correction for the basis, and our own scripts extrapolate them in k-points and interpolate them onto a denser mesh of k-points."]}, "run_times": {"this_property": ["G₀W₀@r²SCAN quasiparticle energies with their ground state (8 atoms, 128 k-points, 224 bands, 100 eV screening cutoff): 31 s on 4 vCPUs (AMD EPYC).", "G₀W₀@r²SCAN quasiparticle energies with their ground state (8 atoms, 243 k-points, 224 bands, 100 eV screening cutoff): 17 s on 16 vCPUs (AMD EPYC).", "r²SCAN single point with band energies, 2 runs (8 atoms, 128 k-points): 8 s (bands at 1 k-point) and 10 s (bands at 39 k-points) on 4 vCPUs (AMD EPYC).", "G₀W₀@r²SCAN quasiparticle energies without the basis correction, with their ground state (8 atoms, 243 k-points, 224 bands, 100 eV screening cutoff): 71 s on 4 vCPUs (Intel Xeon).", "G₀W₀@r²SCAN quasiparticle energies with the basis correction, with their ground state (8 atoms, 243 k-points, 159 bands, 100 eV screening cutoff): 69 s on 4 vCPUs (Intel Xeon).", "r²SCAN+SOC single point with band energies (8 atoms, 128 k-points, with a search for the band edges over many further k-points): 7 s on 16 vCPUs (AMD EPYC).", "Together these used 19 vCPU-minutes."]}}